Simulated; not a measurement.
{"formula": "SrFeIrO5", "space_group": "P-1", "property": "Bader charges", "method": {"name": "r²SCAN+U (U = 2.5 eV on Fe), with Bader's analysis of the density", "program": "our DFT code", "known_error": "In our tests on over 100 crystals, our DFT code's and VASP's mean charges of an element differed by 0.01 e in the median, and by about 0.3 e at most, in perchlorates, where our DFT code's match a calculation with all the electrons."}, "notes": ["Sites are numbered by element in the order of the structure's list, and are given only where an element's atoms differ by 0.05 e or more.", "A Bader charge is not an oxidation state: in a salt it's usually smaller, and in an alloy it also counts how the atoms share the space.", "Our own script averages the atoms' charges, and gives any maximum of the density on a bond between two like atoms of a non-metal or metalloid to those atoms.", "The values leave out spin–orbit coupling.", "The remaining notes are on the crystal's structure and ground state.", "The magnetic orders were compared without spin–orbit coupling, which is strong on Ir, and can change which is lowest.", "r²SCAN+U can choose the wrong magnetic order, or give one to a crystal that really has none."], "caution": "The crystal's structure or ground state is in some doubt; see the notes after the results.", "structure": {"cell": {"a": 5.641, "b": 5.887, "c": 7.276, "alpha": 106.31, "beta": 100.65, "gamma": 108.7}, "sites": [["Sr", "2i", 0.3462, 0.6794, 0.2176], ["Fe", "2i", 0.3069, 0.6813, 0.7291], ["Ir", "1a", 0, 0, 0], ["Ir", "1b", 0, 0, 0.5], ["O", "2i", 0.0635, 0.9176, 0.2401], ["O", "2i", 0.0806, 0.692, 0.8846], ["O", "2i", 0.2534, 0.3444, 0.579], ["O", "2i", 0.2852, 0.8807, 0.5755], ["O", "2i", 0.3678, 0.2235, 0.0741]], "relaxed_in": "r²SCAN+U (U = 2.5 eV on Fe)", "starting_structure": "a calculated one from the Alexandria database"}, "values": {"mean_charges_e": {"Sr": 1.65, "Fe": 1.79, "Ir": 2.11, "O": -1.11}, "charges_of_unlike_sites_e": {"O1": -0.98, "O2": -1.17, "O3": -1.11, "O4": -1.16, "O5": -1.14}, "mean_basin_volumes_Å3": {"Sr": 16.4, "Fe": 9.8, "Ir": 11.3, "O": 13.4}}, "ground_state": {"method": "r²SCAN+U", "program": "our DFT code", "energy_above_hull_meV_per_atom": 33, "magnetic_order": "antiferromagnetic"}, "notes_on_the_results": {"notes": ["The remaining notes are on the crystal's structure and ground state.", "The crystal's relaxation began in space group C2/c with 16 atoms in the primitive cell, and didn't keep that symmetry.", "The ground state's band edges weren't searched for again with spin–orbit coupling, so its gap with that may be too wide.", "The crystal has moments on Ir, which has no U, and in our tests on such compounds so narrow a gap in r²SCAN+U was typically a seventh of HSE06's."]}, "run_times": {"this_property": ["Our DFT code, r²SCAN+U single point with Bader charges (32 atoms, 100 k-points, spin-polarised): 2.0 min on 16 vCPUs (AMD EPYC)."]}}